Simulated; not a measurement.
{"formula": "Mg3In3Sn2", "space_group": "Pmmm", "property": "optical response and colour of a metal", "method": {"name": "r²SCAN", "program": "dft", "known_error": "In our tests on 21 metals, its reflectance near 633 nm missed the measured one by 4 percentage points in the median, but by 19 to 28 in copper, TiN and AuAl₂, and in an earlier test by 38 in VN."}, "notes": ["The spectrum is that of independent particles, without local fields or spin–orbit coupling. The free electrons' damping isn't calculated, but taken as 0.1 eV. The transitions between bands are smeared by 0.1 eV, and their lifetimes, which would smooth peaks and dips, are left out.", "A reflectance is a flat surface's at normal incidence, and the colour is that of its mirror reflection in daylight. They and ε are means over polarisations. The film is free-standing and has that mean ε, and the sunlight is AM1.5G. The sphere is far smaller than the wavelength, and a value for a range is a mean over photon energy. The dip is the lowest clear local minimum from 390 to 750 nm, and its place is only rough.", "The lowest plasmon is taken as the first energy at which ε₁ rises through zero with an ε₂ under 2, or under 5 if that zero is sharp. The strongest peak of energy loss can lie far higher. Over 8 eV ε₁ often grazes zero, so the plasmon can be many eV wide, and another zero could have counted. Its energy hasn't been tested against measurement.", "The remaining notes are on the crystal's structure and ground state.", "r²SCAN puts grey tin, the reference for Sn, about 0.1 eV per atom too far below white tin, the metal (against the real difference in Mehl et al., arXiv:2010.07168). So a metal's formation energy can be about 0.1 eV too high for each Sn atom, as our fit to measured intermetallics also finds, with a wide scatter. That changes its energy above the hull only where elemental Sn is a competing phase."], "structure": {"cell": {"a": 4.367, "b": 4.554, "c": 9.631}, "sites": [["Mg", "1a", 0, 0, 0], ["Mg", "2r", 0, 0.5, 0.2494], ["In", "1c", 0, 0, 0.5], ["In", "1f", 0.5, 0.5, 0], ["In", "1h", 0.5, 0.5, 0.5], ["Sn", "2s", 0.5, 0, 0.2366]], "relaxed_in": "r²SCAN", "starting_structure": "a calculated one from the Alexandria database"}, "values": {"unscreened_plasma_energy_of_free_electrons_eV": 7.91, "least_unscreened_plasma_energy_over_polarisations_eV": 7.35, "polarisation_of_plasmon_and_onset": "along c", "lowest_plasmon_eV": 11.98, "interband_onset_eV": null, "reflectance_percent": {"450 nm": 82, "550 nm": 80, "633 nm": 80, "650 nm": 80}, "permittivity_at_633_nm": {"ε1": -27, "ε2": 23}, "dip_in_reflectance": {"wavelength_nm": 600, "reflectance_percent": 80}, "interband_ε2": {"0.5 eV": 122, "0.75 eV": 70, "1 eV": 59, "1.25 eV": 39, "1.5 eV": 27, "2 eV": 22, "3 eV": 9.4, "5 eV": 1.5}, "plasmonic_quality_−ε1/ε2_at_633_nm": 1.1, "colour_CIELAB": {"L*": 92, "a*": 0, "b*": -1, "C*": 1}, "sunlight_absorbed_by_an_opaque_piece_percent": 17, "daylight_through_a_10_nm_film_percent": 14, "width_of_hyperbolic_range_eV": 0.0, "absorption_of_a_small_sphere_in_water_um2_per_um3": {"400 to 700 nm": 6.3, "700 to 1350 nm": 1.9}, "mean_interband_ε2_from_800_to_2500_nm": 57}, "ground_state": {"method": "r²SCAN", "program": "dft", "energy_above_hull_meV_per_atom": 81, "magnetic_order": "none"}, "notes_on_the_results": {"notes": ["The free electrons' plasma energy is 7.91 eV (7.3 along a, 8.0 along b and 8.4 along c). The plasmon is given for light polarised along c, where the crystal conducts best. With the transitions between bands, the lowest plasmon lies at 11.98 eV, where that polarisation's ε₁ rises through zero and ε₂, with the free electrons' part, is 0.10.", "For light polarised along c, the ε₂ of the transitions between bands is already over 1 at 0.3 eV, the lowest energy that is looked at, so no onset is given. A clear window, in which it stays under 1 just above the plasmon, is looked for only where the plasmon lies under 5 eV.", "At 633 nm, by axis, ε is −13 + 34i along a, −32 + 19i along b and −34 + 17i along c. Depending on the polarisation, it reflects 69% along a, 85% along b and 87% along c, a contrast of 18 points.", "The absorption of a small sphere of it in water has no strong, clear peak between 0.5 and 5 eV, but rises to 74 μm² per μm³ by 5 eV. The sphere's plasmon needs ε₁ near −3.5 and a small ε₂."]}, "run_times": {"this_property": ["r²SCAN single point with independent-particle optics (8 atoms, 294 k-points, 147-point k-mesh for the optics, 105 bands, k·p interpolation between the k-points): 1.9 min on 4 vCPUs (AMD EPYC)."]}}